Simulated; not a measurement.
{"formula": "ZrOS", "space_group": "P2_13", "property": "self-trapping of a carrier as a small polaron", "of": {"carrier": "electron"}, "method": {"name": "r²SCAN supercell at one k-point, searched from several distortions in PBEsol, with the carrier's self-interaction avoided by taking its energy from an orbital of the distorted, neutral cell and its forces from a run with a twentieth of it", "program": "VASP 6.6.1, with our DFT code for the permittivities", "known_error": "In 34 cases in oxides and halides, of which only three were free holes, it agreed with measurement on whether a carrier traps itself."}, "notes": ["A starting distortion around a single atom was calculated for Zr, and for no other element.", "The remaining notes are on the crystal's structure and ground state.", "The gap in r²SCAN is typically 20 to 30% too narrow, by our tests."], "structure": {"cell": {"a": 5.723}, "sites": [["Zr", "4a", 0.3213, 0.3213, 0.3213], ["O", "4a", 0.905, 0.905, 0.905], ["S", "4a", 0.5821, 0.5821, 0.5821]], "relaxed_in": "r²SCAN", "starting_structure": "a measured one from the Crystallography Open Database"}, "values": {"trapping_energy_eV": 0.0}, "ground_state": {"method": "r²SCAN", "program": "our DFT code", "energy_above_hull_meV_per_atom": 0, "magnetic_order": "none"}, "notes_on_the_results": {"notes": ["The supercell has 48 atoms, and its images lie 9.9 Å apart. In that cell, at one mean-value k-point, away from Γ, VASP relaxed two starting distortions with PBEsol, in which none bound the electron, and then the likeliest of them with r²SCAN. In r²SCAN, at that k-point, the undistorted cell's lowest empty orbital is 90% on Zr and 6% on O, counting only what lies within spheres about the atoms, which would miss much of it if it is s-like.", "No self-trapped electron was found. From the likeliest starting structure it spread too far to count as localised in both functionals, even when the forces that it exerts on the atoms were artificially increased. So the trapping energy is given as 0. A large polaron, wider than the cell, isn't ruled out.", "The remaining notes are on the crystal's structure and ground state.", "An estimate puts this formula's other structure higher. It rests on a stored DFT result in our DFT code's r²SCAN+rVV10, shifted by a fit to the scale of our DFT code's r²SCAN. Only the shift depends on a structure that a learned potential relaxed."]}, "run_times": {"this_property": ["Our DFT code, r²SCAN single point (12 atoms, 54 k-points): 7 s on 4 vCPUs (AMD EPYC).", "Our DFT code, r²SCAN DFPT Γ-point phonons, permittivity and Born charges with their ground state (12 atoms, 54 k-points, further k-points of its own for the field's response): 15 s on 16 vCPUs (AMD EPYC).", "pydefect, finite-size charge corrections: 2 s on 4 vCPUs (Intel Xeon)."]}}